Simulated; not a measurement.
{"formula": "V2SiO7", "space_group": "P6_3/m", "property": "elastic stiffness", "method": {"name": "r²SCAN, from the stresses under strains of about 1% with the atoms relaxed, at 0 K", "program": "dft", "known_error": "In our tests of r²SCAN on semiconductors and insulators without moments, the bulk modulus was typically 6% from the measured one (167 crystals), and the shear modulus 4%, mostly too high (57)."}, "notes": ["The constants are the independent ones, in Voigt's notation, with x along a and y in the plane of a and b.", "The first three moduli are a polycrystal's, as Hill's means of Reuss's and Voigt's bounds, and they give the sound speeds and the Debye temperature. The hydrostatic bulk modulus is a single crystal's, in the limit of zero pressure. The minimum conductivity is Cahill's estimate of what vibrations alone would carry in the same solid fully disordered, at high temperature, and isn't the crystal's.", "An elastically stable crystal can still have unstable vibrations.", "The remaining notes are on the crystal's structure and ground state.", "In our tests on thirteen oxides of pentavalent V, the gap in r²SCAN was from 13% narrower than the measured one to 30% wider, and more often wider."], "caution": "Some of these results are doubtful; see the notes after them.", "structure": {"cell": {"a": 5.026, "c": 13.419}, "sites": [["V", "4f", "1/3", "2/3", 0.1187], ["Si", "2b", 0, 0, 0], ["O", "2c", "1/3", "2/3", 0.25], ["O", "12i", 0.072, 0.3149, 0.0769]], "relaxed_in": "r²SCAN", "starting_structure": "a calculated one from the Open Quantum Materials Database"}, "values": {"bulk_modulus_GPa": 41.3, "shear_modulus_GPa": 38.1, "young_modulus_GPa": 87.3, "poisson_ratio": 0.15, "elastically_stable": true, "elastic_constants_GPa": {"C11": 91.8, "C12": -21.6, "C13": 27.8, "C33": 178, "C44": 23.0}, "density_g_per_cm3": 2.74, "hydrostatic_bulk_modulus_GPa": 34.7, "bulk_modulus_bounds_GPa": [34.7, 47.8], "shear_modulus_bounds_GPa": [33.7, 42.4], "universal_anisotropy_index": 1.7, "bulk_over_shear_modulus": 1.08, "young_moduli_along_x_y_z_GPa": [79.8, 79.8, 156], "linear_compressibilities_along_x_y_z_per_TPa": [13.7, 13.7, 1.33], "longitudinal_sound_speed_km_per_s": 5.8, "transverse_sound_speed_km_per_s": 3.73, "mean_sound_speed_km_per_s": 4.1, "debye_temperature_K": 498, "minimum_lattice_thermal_conductivity_W_per_m_K": 1.2}, "ground_state": {"method": "r²SCAN", "program": "dft", "energy_above_hull_meV_per_atom": 52, "magnetic_order": "none"}, "notes_on_the_results": {"notes": ["The crystal is so anisotropic that its polycrystal's bulk modulus, and what follows from that, is only a rough guide."]}, "run_times": {"this_property": ["r²SCAN relaxation in a fixed cell for the elastic constants, 5 runs (20 atoms, 108 k-points): from 10 s (2 steps) to 37 s (5 steps) on 16 vCPUs (AMD EPYC), summing to 1.7 min."]}}